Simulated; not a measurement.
{"formula": "CsCrPuCl6", "space_group": "C2", "property": "effective masses", "method": {"name": "r²SCAN+U+rVV10 without spin–orbit coupling or phonons, as the bare bands' conductivity masses, averaged over each edge's carriers at 300 K", "program": "The DFT code and BoltzTraP2 26.3.1"}, "notes": ["A carrier's mass is the harmonic mean over directions.", "The distance to the next band is the least at one k-point, among the states within 0.1 eV of the edge.", "The moments are held in their order, which a real crystal may have lost at 300 K. Another order, even of nearly the same energy, can halve or double a heavy mass.", "Values are capped at 50 mₑ. A heavier mass is only rough, and the interpolation's noise can make it far too light.", "These masses can depend strongly on the U, and with the same U two codes differed by a quarter in one of our tests. Real carriers in such a crystal may hop as small polarons, which are left out.", "In reality an actinide's 5f bands are much changed by spin–orbit coupling and by correlation, which are left out, so the figures for any edge that is made of them are only a rough guide.", "The remaining notes are on the crystal's structure and ground state.", "A partly filled 5f shell has several states in r²SCAN, and a calculation can end in one that is up to 0.1 eV per atom above the lowest, with another gap and another ranking of the magnetic orders.", "r²SCAN puts the filled 5f levels of plutonium too high and the empty ones too low, so the real gap may be much wider than r²SCAN's, as it was by 1.5 to 2 eV in our tests of three dioxides.", "r²SCAN+U+rVV10 can choose the wrong magnetic order, or give one to a crystal that really has none.", "With a U, an order of the d orbitals can distort a crystal far more than it really does."], "caution": "Some of these results are doubtful; see the notes after them.", "structure": {"cell": {"a": 7.009, "b": 11.423, "c": 7.658, "beta": 93.68}, "sites": [["Cs", "2a", 0, 0, 0], ["Cr", "2b", 0, 0.6867, 0.5], ["Pu", "2b", 0, 0.3409, 0.5], ["Cl", "4c", 0.137, 0.5355, 0.6851], ["Cl", "4c", 0.1728, 0.8325, 0.6757], ["Cl", "4c", 0.1975, 0.2021, 0.7269]], "relaxed_in": "r²SCAN+U+rVV10 (U = 1 eV on Cr)", "starting_structure": "a calculated one from the Alexandria database"}, "values": {"electron_mass_mₑ": "over 50", "electron_masses_by_direction_mₑ": {"at 7° from [101]": "over 50", "along b": "over 50", "along [10−1]": "over 50"}, "electron_density_of_states_mass_mₑ": 21, "effective_density_of_conduction_states_at_300_K_per_cm3": 2.4e+21, "distance_to_the_next_conduction_band_of_its_spin_eV": 0.1, "hole_mass_mₑ": 18, "hole_masses_by_direction_mₑ": {"along a": 6.0, "normal to the ab plane": "over 50", "along b": "over 50"}, "hole_density_of_states_mass_mₑ": 11, "effective_density_of_valence_states_at_300_K_per_cm3": 9.2e+20, "distance_to_the_next_valence_band_of_its_spin_eV": 0.08}, "ground_state": {"method": "r²SCAN+U+rVV10", "program": "dft", "energy_above_hull_meV_per_atom": 74, "magnetic_order": "antiferromagnetic"}, "notes_on_the_results": {"notes": ["Electrons: 290 mₑ at 7° from [101], 1100 along b and 2200 along [10−1], with a harmonic mean of 620. Their density-of-states mass, with all bands and valleys, is 20.7 mₑ. At the edge's own wavevector, the next band of its spin lies 0.11 eV higher. Among the states within 0.1 eV of the edge, that vertical distance falls to about 0.10 eV.", "Holes: 6.00 mₑ along a, 220 normal to the ab plane and 9200 along b, with a harmonic mean of 17.5. Their density-of-states mass, with all bands and valleys, is 11.0 mₑ. At the edge's own wavevector, the next band of its spin lies 0.12 eV lower. Among the states within 0.1 eV of the edge, that vertical distance falls to about 0.08 eV.", "The gap of these bands, 1.04 eV, is well under HSE06's, 3.00, so their edges may be other states than the real ones, or have other shapes.", "The magnetic cell is twice as large as the crystal's primitive cell. That folds the bands, so the next band can be the same one, brought from another wavevector.", "The remaining notes are on the crystal's structure and ground state.", "The crystal's relaxation began in space group P312 with 9 atoms in the primitive cell, and didn't keep that symmetry.", "The ground state's moments on plutonium are the spins alone, without the orbital moments that spin–orbit coupling brings. The real moments on plutonium, and their order, may be quite different, or they may vanish."], "on_the_method": {"known_error": "We have no test on magnets or on bands as narrow as its electrons' and holes', whose masses depend strongly on the functional and the U, and whose real carriers often hop as small polarons."}}, "run_times": {"this_property": ["r²SCAN+U+rVV10 single point with band energies, 4 runs (18 atoms, 64 k-points, spin-polarised): from 2.2 min (bands at 32 k-points) to 3.2 min (bands at 320 k-points) on 16 vCPUs, summing to 12 min.", "BoltzTraP2, band interpolation and Boltzmann transport (18 atoms, 12 bands, 102 irreducible k-points): 3 s on 4 vCPUs (AMD EPYC).", "Together these used 3.1 vCPU-hours."]}}